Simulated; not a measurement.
{"formula": "Cu2AlBSe4", "space_group": "I-4", "property": "infrared spectrum", "method": {"name": "r²SCAN, from the harmonic vibrations at Γ and the Born charges", "program": "dft", "known_error": "In our tests of r²SCAN on 200 measured infrared and Raman lines of 41 crystals, half of the frequencies were within 1.6% and nine in ten within 7%, soft ones worst, but no intensity was compared with a measurement."}, "notes": ["By symmetry, the optical modes are 3A, seen in Raman spectra alone; and 6B + 6E, seen in both Raman and infrared spectra.", "Only a few kinds of bond are examined in naming a mode's motion, so it may also stretch others.", "The lines are at their harmonic, transverse frequencies. Stability away from Γ wasn't calculated. Intensities are areas, averaged over directions and for a mole of the formula as it's written. A relative one has the largest as 100, and is null where symmetry forbids the line. Brackets give the direction of the field that is absorbed. Only the main shares of the kinetic energy are given.", "The remaining notes are on the crystal's structure and ground state.", "r²SCAN puts Cu's and Ag's filled d levels too high, so such a compound's gap is typically 0.6 to 1.1 eV too narrow, and can close."], "structure": {"cell": {"a": 5.424, "c": 10.442}, "sites": [["Cu", "2a", 0, 0, 0], ["Cu", "2c", 0, 0.5, 0.25], ["Al", "2b", 0, 0, 0.5], ["B", "2d", 0, 0.5, 0.75], ["Se", "8g", 0.222, 0.2754, 0.8645]], "relaxed_in": "r²SCAN", "starting_structure": "a calculated one from the Open Quantum Materials Database"}, "values": {"infrared_active_lines": 12, "strongest_line_cm-1": 534, "its_intensity_km_per_mol": 735, "total_intensity_km_per_mol": 2027, "highest_polar_longitudinal_frequency_cm-1": 550, "lines": [{"frequency_cm-1": 69, "symmetry": "E (⊥ c)", "relative_intensity": 0, "raman_active": true, "kinetic_energy": "Cu 58%, Se 40%"}, {"frequency_cm-1": 101, "symmetry": "B (∥ c)", "relative_intensity": 0, "raman_active": true, "kinetic_energy": "Cu 82%, Se 16%"}, {"frequency_cm-1": 113, "symmetry": "B (∥ c)", "relative_intensity": 0, "raman_active": true, "kinetic_energy": "Cu 48%, Se 39%"}, {"frequency_cm-1": 134, "symmetry": "E (⊥ c)", "relative_intensity": 3, "raman_active": true, "kinetic_energy": "Cu 48%, Se 42%"}, {"frequency_cm-1": 175, "symmetry": "E (⊥ c)", "relative_intensity": 9, "raman_active": true, "kinetic_energy": "Se 57%, Cu 39%", "motion": "stretches Cu–Se"}, {"frequency_cm-1": 194, "symmetry": "A", "relative_intensity": null, "raman_active": true, "kinetic_energy": "Se 100%", "motion": "bends BSe₄ groups"}, {"frequency_cm-1": 200, "symmetry": "A", "relative_intensity": null, "raman_active": true, "kinetic_energy": "Se 100%", "motion": "turns BSe₄ groups"}, {"frequency_cm-1": 203, "symmetry": "B (∥ c)", "relative_intensity": 1, "raman_active": true, "kinetic_energy": "Se 85%", "motion": "bends BSe₄ groups"}, {"frequency_cm-1": 208, "symmetry": "E (⊥ c)", "relative_intensity": 0, "raman_active": true, "kinetic_energy": "Se 69%, Cu 29%", "motion": "stretches Cu–Se"}, {"frequency_cm-1": 219, "symmetry": "B (∥ c)", "relative_intensity": 5, "raman_active": true, "kinetic_energy": "Se 65%, Cu 30%", "motion": "bends BSe₄ groups"}, {"frequency_cm-1": 235, "symmetry": "A", "relative_intensity": null, "raman_active": true, "kinetic_energy": "Se 100%", "motion": "stretches B–Se symmetrically"}, {"frequency_cm-1": 353, "symmetry": "E (⊥ c)", "relative_intensity": 65, "raman_active": true, "kinetic_energy": "Al 77%, Se 22%", "motion": "stretches Al–Se"}, {"frequency_cm-1": 359, "symmetry": "B (∥ c)", "relative_intensity": 59, "raman_active": true, "kinetic_energy": "Al 74%, Se 25%", "motion": "stretches Al–Se"}, {"frequency_cm-1": 534, "symmetry": "E (⊥ c)", "relative_intensity": 100, "raman_active": true, "kinetic_energy": "B 94%", "motion": "stretches B–Se antisymmetrically"}, {"frequency_cm-1": 539, "symmetry": "B (∥ c)", "relative_intensity": 33, "raman_active": true, "kinetic_energy": "B 93%", "motion": "stretches B–Se antisymmetrically"}]}, "ground_state": {"method": "r²SCAN", "program": "dft", "energy_above_hull_meV_per_atom": 35, "magnetic_order": "none"}, "notes_on_the_results": {"notes": ["The Born charges, as means over directions and each element's atoms, are 0.75 for Cu, 2.61 for Al, 1.79 for B and −1.48 for Se. A line's dipole needn't follow from the mean Born charges, since their principal values run from −2.19 to −0.94 for Se."]}, "run_times": {"this_property": ["r²SCAN DFPT Γ-point phonons, permittivity and Born charges with their ground state (8 atoms, 5×5×5 k-mesh, further k-points of its own for the field's response): 35 s on 16 vCPUs (AMD EPYC)."]}}